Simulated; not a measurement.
{"formula": "Mg3WN4", "space_group": "Pmn2_1", "property": "point defect", "of": {"defect": "Mg vacancy", "site": ["Mg", "2a", 0, 0.1622, 0]}, "method": {"name": "r²SCAN supercell at one k-point, searched from several starting structures in PBEsol, corrected for its size, and set against HSE06's band edges", "program": "VASP 6.6.1, with our DFT code for the band edges and the permittivity, and pydefect 0.10.1 for the correction", "known_error": "This sort of defect wasn't checked systematically, but donors' levels deeper than 0.1 eV were 0.4 eV from measured ones on average, and anion vacancies' 0.6 eV, and localised holes were up to 0.8 eV too deep; formation energies were 0.5 eV off for Schottky and Frenkel pairs, nearly all in halides, and a like calculation of neutral oxygen vacancies was 0.8 eV off."}, "notes": ["At a charge of 0 or above, the vacancy's holes can bond the anions around it in many ways. So further starting structures brought those anions together, or moved one towards the empty site. The most promising new structures, if any, were also relaxed in r²SCAN, and count where it finds them clearly lower. A still lower one isn't ruled out.", "The remaining notes are on the crystal's structure and ground state.", "The gap in r²SCAN is typically 20 to 30% too narrow, by our tests."], "caution": "Some of these results are doubtful; see the notes after them.", "structure": {"cell": {"a": 6.734, "b": 5.821, "c": 5.243}, "sites": [["Mg", "2a", 0, 0.1622, 0], ["Mg", "4b", 0.2477, 0.3312, 0.4994], ["W", "2a", 0, 0.8295, 0.4911], ["N", "2a", 0, 0.1361, 0.5978], ["N", "2a", 0, 0.8271, 0.1378], ["N", "4b", 0.2308, 0.6772, 0.5986]], "relaxed_in": "r²SCAN", "starting_structure": "a calculated one from the Open Quantum Materials Database"}, "values": {"host_band_gap_eV": 4.83, "stable_charges": null, "transition_levels": [{"charges": "0/-1", "above_valence_band_eV": null, "below_conduction_band_eV": null}, {"charges": "-1/-2", "above_valence_band_eV": 1.62, "below_conduction_band_eV": 3.21, "kind": "hole localised at the defect"}], "formation_energy_with_fermi_level_at_valence_band_top_eV": {"+3": 5.07, "0": null, "-1": 6.94, "-2": 8.56}, "formation_energy_with_fermi_level_in_mid_gap_eV": 3.73, "growth_for_these_energies": {"favours_the_defect": "most", "chemical_potentials_from_elements_at_0_K_eV": {"Mg": -1.12}, "in_equilibrium_with": ["N₂ gas at 1000 K and 1 bar", "solid MgWN₂ (structure by analogy)"]}, "opposite_growth": {"chemical_potentials_from_elements_at_0_K_eV": {"Mg": -0.31}, "in_equilibrium_with": ["solid Mg₃N₂ from the Materials Project", "solid MgWN₂ (structure by analogy)"], "adds_to_formation_energy_eV": 0.82}, "unpaired_electrons": {"-1": 1, "-2": 0}, "capture_of_a_carrier": {"charge_before": -1, "captures": "electron", "zero_phonon_line_eV": 3.21, "relaxation_energy_eV": 0.43, "mean_phonon_energy_meV": 76, "huang_rhys_factor": 5.6, "classical_barrier_to_nonradiative_capture_eV": 4.54, "emission_peak_if_radiative_eV": 2.78, "emission_width_at_300_K_eV": 0.45}}, "ground_state": {"method": "r²SCAN", "program": "our DFT code", "energy_above_hull_meV_per_atom": 0, "magnetic_order": "none"}, "notes_on_the_results": {"notes": ["Charges from +4 to −2 were calculated, in a supercell of 64 atoms whose images lie 10.3 Å apart. There, at one mean-value k-point, away from Γ, VASP relaxed 46 defect structures with PBEsol, and then, with r²SCAN, the best at each charge that the defect held. A relaxation stops, often at its first step in the second functional, once it is predicted to gain under 4 meV more in the first or 8 meV in the second, and that gain is counted. One that runs out of steps may have up to 50 meV left. The size correction (after Kumagai and Oba) uses a static permittivity of 8.0 to 9.9 by axis. Of two sites it is on the one that is lowest at a charge of −2, by 0.20 eV in PBEsol. Its other charges were started only there, and on another site its levels may differ.", "Aligned by the mean electrostatic potential, HSE06's valence-band top lies 0.54 eV below r²SCAN's, and its conduction-band bottom 0.21 eV above r²SCAN's, whose gap is 4.07 eV with the supercell's settings. These values leave out spin–orbit coupling, which narrows the ground state's gap by 0.06 eV. Unless it is said below, a deep level stays put while those edges move, so its depth changes by that edge's shift.", "At the level (−1/−2) the hole is localised on and around one N (one with 2 Mg and 1 W neighbours). Its energy is taken from the orbital that it empties, in the distorted cell with that orbital filled, since r²SCAN would spread it out, and moves with the valence-band top from r²SCAN to HSE06.", "At a charge of −2, its 4 nearest N (at first 2.08 to 2.11 Å away) move about 0.2 Å outwards. At a charge of +3, with one unpaired electron and 49% of the atoms' spin on one N, one N atom nearby moves 2.7 Å, into the empty site, and then has 3 N at 1.41 to 1.44 Å. At a charge of −1 the defect has the localised hole. 45% of its orbital is on one N, with 21% on another N nearby. The first N's bond to W, of 1.80 Å, lengthens by 0.05 Å, and its 2 bonds to Mg, of 2.01 Å, lengthen by 0.04 Å.", "At a charge of −1 the defect can capture an electron from the conduction-band bottom, which frees 3.21 eV. The atoms then move, by 1.1 amu^½ Å in mass-weighted distance, and give 0.43 eV to phonons, so the emission peaks at 2.78 eV. Of that relaxation, 0.17 eV is the correction for the cell's size, mostly for the ions' polarisation beyond it. The motion and its forces are only those within the cell. By the forces that set off that motion, the phonons' mean energy is 76 meV, and so the Huang–Rhys factor is 5.6. That makes the band 0.42 eV wide at half its height in the cold, and 0.45 eV at 300 K. The two states' parabolas cross 4.5 eV up, which is the classical barrier to capture without light. Any error in HSE06's gap passes into these energies. Stiff modes rule the phonons' mean energy, so the Huang–Rhys factor is a lower bound. The electron is taken from its band's edge, though by this method it first traps itself in this crystal, by 0.37 eV, which would lower the zero-phonon line by as much. In our tests in GaN, this method's emission peaks were 0.15 to 0.9 eV too low.", "These further numbers aren't settled. States at a charge of +4, +2, +1 and 0 aren't counted, since this method can't put a further, loosely held hole on the same footing as the trapped first one. If they are counted, then by r²SCAN's own states, at +4, +3, +2, +1, 0, −1 and −2, without the trapped one, (+3/+2) lies 0.02 eV inside the valence band, (+4/+2) lies 0.17 eV above the valence-band top, the metastable (0/−1) lies 0.50 eV above the valence-band top, (+2/+1) lies 0.69 eV above the valence-band top and (+1/−1) lies 0.92 eV above the valence-band top. A carrier in a wide orbital is counted from its band edge there, and moves with it from r²SCAN to HSE06. The energy of so spread a hole depends on the cell. At its one k-point, the perfect crystal's highest filled level lies 0.12 eV below the valence-band top.", "With the Fermi level at the valence-band top, W on Mg's site and a distant vacancy of W together cost 4.8 eV less, so there this vacancy may turn into such a pair. Whether a charge more positive than 0 is stable isn't known, since that turns on an energy that this method can't give.", "These numbers aren't settled, and are only for information. The charges that came out stable are +3, −1 and −2. With the Fermi level at the valence-band top, the formation energy came out at 6.69 eV or less at a charge of 0. A bound isn't a run's energy, but that of the next charge with a weakly bound carrier added. Counted from the valence-band top, the runs put the level (+3/−1) at 0.47 eV.", "N₂ is taken as no richer than at 1000 K and 1 bar, and all else is at 0 K. With the Fermi level less than 0.55 eV below the conduction-band bottom its energy is below zero, so it would form until it had pushed the Fermi level back.", "The size correction reaches 1.5 eV, so the energy at a charge of +3 is less sure. At a charge of +3 it has in effect become N on Mg's site beside a vacancy of N. No barrier to that change was calculated, so a plain vacancy may persist, with other levels. Only the nearest neighbours are listed, so longer bonds may be left out. HSE06 often makes so wide a gap too narrow, by a few tenths of an eV or, in the widest, by over 2 eV, so levels may lie further from one edge or both than is given, and one just inside the true gap may be missed. The edges' error also passes into the formation energies of charged states, and of those with a shallow or localised carrier."]}, "run_times": {"this_property": ["Our DFT code, r²SCAN single point (16 atoms, 48 k-points): 9 s on 4 vCPUs (Intel Xeon 6975P-C).", "Our DFT code, HSE06 single point with band energies (16 atoms, 36 k-points, bands at 8 k-points): 68 s on 16 vCPUs (AMD EPYC).", "Our DFT code, r²SCAN single point with band energies (16 atoms, 108 k-points, bands at 4 k-points): 16 s on 4 vCPUs (Intel Xeon 6975P-C).", "Our DFT code, r²SCAN DFPT Γ-point phonons, permittivity and Born charges with their ground state (16 atoms, 48 k-points, further k-points of its own for the field's response): 95 s on 4 vCPUs (Intel Xeon Platinum 8488C).", "pydefect, finite-size charge corrections, 56 runs: 2 to 4 s each on 4 vCPUs, summing to 2.4 min.", "Its runs, timed or not, include those on the perfect crystal, and any on an element, but not those behind its hull of competing phases."]}}